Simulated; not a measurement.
{"formula": "VMo4", "space_group": "C2/m", "property": "optical response and colour of a metal", "method": {"name": "r²SCAN", "program": "dft", "known_error": "In our tests on 21 metals, its reflectance near 633 nm missed the measured one by 4 percentage points in the median, but by 19 to 28 in copper, TiN and AuAl₂, and in an earlier test by 38 in VN."}, "notes": ["The spectrum is that of independent particles, without local fields or spin–orbit coupling. The free electrons' damping isn't calculated, but taken as 0.1 eV. The transitions between bands are smeared by 0.1 eV, and their lifetimes, which would smooth peaks and dips, are left out.", "A reflectance is a flat surface's at normal incidence, and the colour is that of its mirror reflection in daylight. They and ε are means over polarisations. The film is free-standing and has that mean ε, and the sunlight is AM1.5G. The sphere is far smaller than the wavelength, and a value for a range is a mean over photon energy. The dip is the lowest clear local minimum from 390 to 750 nm, and its place is only rough.", "The lowest plasmon is taken as the first energy at which ε₁ rises through zero with an ε₂ under 2, or under 5 if that zero is sharp. The strongest peak of energy loss can lie far higher. Over 8 eV ε₁ often grazes zero, so the plasmon can be many eV wide, and another zero could have counted. Its energy hasn't been tested against measurement."], "structure": {"cell": {"a": 12.814, "b": 4.403, "c": 2.712, "beta": 98.02}, "sites": [["V", "2a", 0, 0, 0], ["Mo", "4i", 0.1979, 0, 0.7973], ["Mo", "4i", 0.4015, 0, 0.5993]], "relaxed_in": "r²SCAN", "starting_structure": "a calculated one from the Alexandria database"}, "values": {"unscreened_plasma_energy_of_free_electrons_eV": 7.32, "least_unscreened_plasma_energy_over_polarisations_eV": 7.03, "polarisation_of_plasmon_and_onset": "none, as they are those of the mean ε", "lowest_plasmon_eV": 11.16, "interband_onset_eV": null, "reflectance_percent": {"450 nm": 56, "550 nm": 59, "633 nm": 59, "650 nm": 60}, "permittivity_at_633_nm": {"ε1": -0.42, "ε2": 28}, "dip_in_reflectance": {"wavelength_nm": 430, "reflectance_percent": 56}, "interband_ε2": {"0.5 eV": 40, "0.75 eV": 30, "1 eV": 40, "1.25 eV": 37, "1.5 eV": 35, "2 eV": 28, "3 eV": 25, "5 eV": 17}, "plasmonic_quality_−ε1/ε2_at_633_nm": 0.01, "colour_CIELAB": {"L*": 81, "a*": -1, "b*": 2, "C*": 2}, "sunlight_absorbed_by_an_opaque_piece_percent": 34, "daylight_through_a_10_nm_film_percent": 14, "width_of_hyperbolic_range_eV": 0.0, "absorption_of_a_small_sphere_in_water_um2_per_um3": {"400 to 700 nm": 9.5, "700 to 1350 nm": 3.7}, "mean_interband_ε2_from_800_to_2500_nm": 36}, "ground_state": {"method": "r²SCAN", "program": "dft", "energy_above_hull_meV_per_atom": 11, "magnetic_order": "none"}, "notes_on_the_results": {"notes": ["The free electrons' plasma energy is 7.32 eV (7.7 at 8° from c, 7.2 along b and 7.0 nearly perpendicular to the bc plane). The mean ε₁ first rises through zero at 1.99 eV, but with an ε₂ of 28 that is too damped to count as a plasmon. The lowest zero that is sharp, or has little loss, is the plasmon at 11.16 eV.", "Up to 8 eV, the mean ε₂ of the transitions between bands has a local peak of 40 at 1.1 eV. It is already over 1 at 0.3 eV, the lowest energy that is looked at, so no onset is given. A clear window, in which it stays under 1 just above the plasmon, is looked for only where the plasmon lies under 5 eV.", "At 633 nm, by axis, ε is −1.4 + 29i nearly perpendicular to the bc plane, −0.02 + 28i at 3° from c and 0.21 + 29i along b.", "The absorption of a small sphere of it in water has no strong, clear peak between 0.5 and 5 eV, but rises to 23 μm² per μm³ by 5 eV. The sphere's plasmon needs ε₁ near −3.5 and a small ε₂.", "From 2.60 eV to 2.75 eV, ε₁ is negative for one polarisation and positive for another, and that is the widest of several such stretches. But to count as hyperbolic it has to be larger in size than ε₂ in both, and no such range is 0.05 eV wide. Within that stretch it comes nearest at 2.69 eV, where ε is −0.93 + 24i along b and 0.83 + 25i perpendicular to the ab plane.", "The remaining notes are on the crystal's structure and ground state.", "Another structure of this formula, one built by analogy with a form of TiMo₄, in space group R-3m, lies 10 meV per atom below the crystal."]}, "run_times": {"this_property": ["r²SCAN single point with independent-particle optics (5 atoms, 800 k-points, 49 empty bands): 23 min on 4 vCPUs (AMD EPYC)."]}}